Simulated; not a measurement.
{"formula": "VFe4AlSi2", "space_group": "R-3m", "property": "band gap", "method": {"name": "HSE06, without phonons or spin–orbit coupling, but for the values that name the coupling", "program": "dft", "known_error": "In our tests on eight compounds of Cr, Fe, Co or Ni without moments, HSE06's gap was always wider than the measured one, by 0.5 to 2.3 eV, about as much as it lay above plain r²SCAN's."}, "notes": ["Coordinates of k are in the reciprocal axes of the conventional cell."], "structure": {"cell": {"a": 3.92, "c": 19.24}, "sites": [["V", "3a", 0, 0, 0], ["Fe", "6c", 0, 0, 0.1236], ["Fe", "6c", 0, 0, 0.3732], ["Al", "3b", 0, 0, 0.5], ["Si", "6c", 0, 0, 0.2486]], "relaxed_in": "r²SCAN", "starting_structure": "a guess, made by putting other elements into another crystal's structure, and relaxing or resizing it with learned potentials"}, "values": {"band_gap_eV": 1.42, "gap_type": "indirect", "valence_top_at": "Γ", "conduction_bottom_at": "zone-boundary point k = (0, 0.5, 1)", "least_direct_gap_eV": 1.71, "least_direct_gap_at": "Γ", "band_gap_with_spin_orbit_eV": 1.41}, "ground_state": {"method": "r²SCAN", "program": "dft", "energy_above_hull_meV_per_atom": 0, "band_gap_eV": 0.68, "magnetic_order": "none"}, "notes_on_the_results": {"notes": ["The gap with spin–orbit coupling is HSE06's, less the 0.01 eV that the coupling takes from the gap in r²SCAN on this structure."]}, "run_times": {"this_property": ["HSE06 single point with band energies (8 atoms, 196 k-points, bands at 2 k-points): 17 s on 16 vCPUs (AMD EPYC).", "r²SCAN+SOC single point with band energies (8 atoms, 196 k-points, with a search for the band edges over many further k-points): 9 s on 16 vCPUs (AMD EPYC).", "Together these used 6.9 vCPU-minutes.", "Of these, the runs added for a study of the band edges with spin–orbit coupling (methods run: r²SCAN+SOC) used 2.4 vCPU-minutes.", "A calculation may also rest on runs that weren't added for it."]}}